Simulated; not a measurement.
{"fragment": "HMe-amd", "formula": "C4H10N2", "abbreviations": {"HMe-amd": "N,N'-dimethylacetamidine, C4H10N2"}, "face": "CsCl-type RuSi(110)", "about": "Part of a network of reactions for the thermal atomic layer deposition of RuSi on itself. The slab was cut from the crystal at rev-vdW-DF2's lattice (a = 2.931 Å), and is 6.3 Å thick, with its lowest 50% of atoms held and Ru and Si outermost. In rev-vdW-DF2 it had the lowest surface energy of 8 endings of 5 low-index faces that aren't polar, each in its smallest cell, at chemical potentials midway between those of the film's equilibria with its two neighbouring solids. In rev-vdW-DF2's tests of this slab with Cl, CO and an adatom, a finer k-mesh than the energies' moved an energy of adsorption by up to 0.03 eV (1.5%), a wider cell (where the site was the same) by 0.02 eV (1.1%), and more held layers by 0.04 eV (2.2%), where the percentages are of those energies' mean size. The film is taken to be this form of the crystal, though it may grow in another, or be amorphous.", "method": "Plane-wave PAW DFT. rev-vdW-DF2 made the structures and vibrations, from starts that learned potentials proposed, and r²SCAN+rVV10, optB88-vdW and RPBE are single points on those structures. optB88-vdW is close kin to rev-vdW-DF2, so their agreement shows little, and RPBE has no dispersion, so it binds large fragments too weakly. A star marks what is adsorbed. Each fragment is alone in its cell on a clean face, where a film that grows is crowded and rough. Energies are electronic, with no zero-point energy unless they say so. The slab is Ru32Si32, with its lowest 32 atoms held, in a cell of 0.97 nm² by 25 Å, with a dipole correction. Its k-mesh is 2×2 shifted for structures and 3×3 for energies, which are extrapolated from a Gaussian smearing of 0.2 eV. Each energy had a search for lower electronic states. rev-vdW-DF2's also tested for a magnet, and the other methods have spin only where it found one. Free molecules and solids were relaxed in rev-vdW-DF2 too, in cells and meshes of their own, and each method has one cutoff for them and the slab. Atoms count as bonded within 1.22 times the sum of their covalent radii plus 0.1 Å, and hollows of different stacking aren't told apart. Wavenumbers are with the slab held still, so by the reduced mass the stretch of a bond to one of its atoms is too low, by up to about half where that atom is much the lighter.", "search": "The learned potential PET-MAD relaxed 112 starts, which were made by docking it at random sites. It then tried 96 changes to the lowest. Another learned potential relaxed 144 more starts. DFT relaxed 5 of the proposed structures.", "known_errors": ["Against 9 binding energies of H, O and small molecules on Ru, Rh and Ir, derived from measurements, the mean absolute error was 0.33 eV (29% of the mean size) in rev-vdW-DF2, 0.49 (43%) in r²SCAN+rVV10, 0.33 (29%) in optB88-vdW and 0.29 (25%) in RPBE. In rev-vdW-DF2, all of them were too strong. RPBE's error is mostly that of NH₃ and two alkanes, which it binds too weakly or not at all. In rev-vdW-DF2, 7 differences between them of over 0.2 eV (0.61 on average) were 25% off, and 100% had the right sign. So rev-vdW-DF2 missed our pass mark (0.2 eV and 25%, with differences under 50% off and 85% right in sign). Trends between faces are barely tested. No measured case had a halogen, a precursor or a large ligand, or was on Mo or a compound.", "A random 75 early fragments were searched again, about three times as hard and from another seed. In rev-vdW-DF2 that found a state over 0.1 eV lower (3% of a mean formation energy) in 6 of them, by at most 0.8 eV. The larger ones among them had had about 50 to 65 starts on PET-MAD, where later ones have 112."], "adsorption_energy_eV": {"reaction": "HMe-amd(g) → HMe-amd*", "rev-vdW-DF2": -1.33, "r²SCAN+rVV10": -1.47, "optB88-vdW": -1.35, "RPBE": -0.16, "range": "1.31 eV, 122% of their mean size (0.14 eV without RPBE)", "signs": "agree"}, "formation_energy_eV": {"reaction": "4 CH4(g) + 2 NH3(g) → HMe-amd* + 6 H2(g)", "rev-vdW-DF2": 3.22, "r²SCAN+rVV10": 3.68, "optB88-vdW": 3.14, "RPBE": 5.16, "range": "2.02 eV, 53% of their mean size (0.54 eV without RPBE)", "signs": "agree"}, "desorption": {"about": "Whole, by detailed balance with an ideal gas, assuming that every collision sticks with no barrier, on 15 sites a nm². It may react sooner. The adsorbate's atoms vibrate harmonically on a rigid slab, with imaginary modes and those under 50 cm⁻¹ raised to that, which understates the entropy of what is loosely bound.", "°C": [200, 300, 400], "rev-vdW-DF2_zero_point_change_on_adsorbing_eV": 0.04, "free_energy_of_adsorption_at_10_Pa_eV": {"rev-vdW-DF2": [0.07, 0.35, 0.62], "r²SCAN+rVV10": [-0.07, 0.2, 0.48], "optB88-vdW": [0.04, 0.32, 0.6]}, "log10_rate_constant_per_s": {"rev-vdW-DF2": [4.7, 7.0, 8.5], "r²SCAN+rVV10": [3.1, 5.7, 7.5], "optB88-vdW": [4.4, 6.7, 8.3], "range": [1.6, 1.3, 1.0]}, "unbound_at_this_structure_or_too_weakly_bound_for_a_rate_in": ["RPBE"]}, "in_rev-vdW-DF2": {"bonded": "N to 1 Ru", "bonds_to_the_slab_Å": {"N5–Ru(s)": [2.21]}, "own_bonds_Å": {"C1–N5": 1.47, "N5–C6": 1.32, "C6–C7": 1.51, "C6–N11": 1.34, "N11–C13": 1.45}, "bader_charge_e": 0.07, "bader_charges_e": {"C1": 0.32, "N5": -1.09, "C6": 1.06, "C7": 0.02, "N11": -1.14, "C13": 0.36}, "work_function_eV": {"clean": 5.14, "with_it": 3.51}, "d_band_centre_of_the_bonded_atoms_when_clean_eV": -1.33, "largest_move_of_a_slab_atom_Å": 0.2, "wavenumbers_cm-1": "27 50 75 105 115 136 140 193 200 233 271 319 417 503 511 565 602 798 969 1009 1034 1068 1075 1107 1111 1175 1347 1358 1376 1393 1410 1417 1430 1437 1445 1457 1465 1571 2842 2911 2922 2959 2971 2977 3021 3028 3064 3111", "poses_and_their_eV_above_it_on_the_structures_mesh": [["N to 1 Ru", 0.0], ["N to 1 Ru (×2)", 0.02], ["N to 1 Ru and 1 Si; C to 1 Ru; N to 1 Ru", 0.03], ["N to 1 Ru and 1 Si; C to 1 Si; N to 1 Ru", 0.08], ["N to 1 Ru and 1 Si; C to 1 Si; N to 1 Ru", 0.12]], "structure_Å": "C1 0.00 0.00 2.76; H2 -0.72 0.84 2.80; H3 0.44 -0.14 3.76; H4 0.82 0.31 2.09; N5 -0.61 -1.23 2.25; C6 -1.22 -1.98 3.14; C7 -1.47 -1.50 4.55; H8 -2.28 -2.07 5.02; H9 -1.74 -0.44 4.56; H10 -0.57 -1.62 5.17; N11 -1.65 -3.21 2.84; H12 -1.43 -3.53 1.88; C13 -2.45 -4.10 3.65; H14 -3.45 -3.68 3.87; H15 -2.60 -5.03 3.08; H16 -1.95 -4.36 4.60; Ru(s) -0.61 -1.46 0.05"}, "run_times": ["a search for a fragment's poses with the learned potential PET-MAD (80 atoms): 485 s on 16 vCPUs (AMD EPYC).", "relaxations with a learned potential, and not DFT (80 atoms): 20 s on one shared H100.", "rev-vdW-DF2 relaxation of a slab, 6 runs (64 to 80 atoms): 22 to 716 s each on 16 vCPUs (AMD EPYC, Intel Xeon).", "rev-vdW-DF2 single point on a slab, with a search for lower electronic states, 4 runs (64 to 80 atoms): 13 to 386 s each on 16 vCPUs (AMD EPYC, Intel Xeon).", "r²SCAN+rVV10 single point on a slab, with a search for lower electronic states, 2 runs (64 to 80 atoms): 79 to 107 s each on 16 vCPUs (AMD EPYC).", "optB88-vdW single point on a slab, with a search for lower electronic states, 2 runs (64 to 80 atoms): 22 to 164 s each on 16 vCPUs (AMD EPYC, Intel Xeon).", "RPBE single point on a slab, with a search for lower electronic states, 2 runs (64 to 80 atoms): 19 to 23 s each on 16 vCPUs (AMD EPYC).", "rev-vdW-DF2 force constants of an adsorbate by finite differences in the DFT code, 3 runs (80 atoms): 460 to 563 s each on 16 vCPUs (AMD EPYC, Intel Xeon)."]}